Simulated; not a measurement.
{"formula": "Y6ZnS5", "space_group": "C2/m", "property": "relaxed structure and formation energy", "method": {"name": "r²SCAN", "program": "dft", "known_error": "On compounds other than oxides and halides in our tests, it missed measured formation enthalpies by 0.06 eV per atom and volumes by 1.6% on average. Its competing phases and elements may have used any of our builds. Put on one zero, their energies agreed within 0.13 meV per atom in nine of ten, but about one magnetic run in fifty ended in another state."}, "notes": ["A learned potential took the relaxation's first steps, and DFT finished it. No distortion of lower symmetry was looked for, except any that an order of spins or orbitals brings, so the crystal may be unstable against one.", "The hull is built from a list of measured and predicted phases of these elements, in the same method. Most of those were relaxed by a learned potential and then loosely by DFT, which in a few left the potential's cell as it was.", "In our tests the cohesive energies of 22 transition metals missed by 0.4 eV per atom on average, and a compound carries its elements' errors in proportion.", "The states at the Fermi level are averaged over about 0.1 eV.", "A label such as Y1 counts that element's sites, in the structure's order.", "The formation energy is relative to hcp Y (ferromagnetic in r²SCAN, unlike the real metal; the moments lower that metal by about 40 meV per Y atom), hcp Zn and orthorhombic S₈.", "Our list of phases has no other structure of this formula, so none was compared."], "structure": {"cell": {"a": 6.853, "b": 11.845, "c": 6.845, "beta": 109.44}, "sites": [["Y", "4i", 0.2492, 0, 0.7519], ["Y", "8j", 0.2516, 0.334, 0.7522], ["Zn", "2a", 0, 0, 0], ["S", "2d", 0, 0.5, 0.5], ["S", "4g", 0, 0.3339, 0], ["S", "4h", 0, 0.1689, 0.5]], "relaxed_in": "r²SCAN", "before_relaxation": {"source": "a calculated one from the Alexandria database", "space_group": "C2/m", "cell": {"a": 6.867, "b": 11.881, "c": 6.842, "beta": 109.49}, "sites": [["Y", "4i", 0.2518, 0, 0.7497], ["Y", "8j", 0.249, 0.3322, 0.7497], ["Zn", "2a", 0, 0, 0], ["S", "2d", 0, 0.5, 0.5], ["S", "4g", 0, 0.3339, 0], ["S", "4h", 0, 0.1677, 0.5]]}}, "values": {"formation_energy_eV_per_atom": -1.964, "energy_above_hull_meV_per_atom": 0, "cohesive_energy_eV_per_atom": 5.38, "band_gap_eV": 0.0, "states_at_fermi_level_per_eV_per_atom": 0.32, "unenhanced_sommerfeld_coefficient_mJ_per_K2_per_mol_of_atoms": 0.76, "density_g_per_cm3": 4.81, "volume_Å3_per_atom": 21.83, "magnetic_order": "none", "dimensions_of_bonding": 3, "is_polar": false, "nearest_neighbours_Å": {"Y–Zn": 2.78, "Y–S": 2.79}, "neighbours": {"Y1": "1 Zn at 2.78 Å and 5 S (2 at 2.79, 1 at 2.81 and 2 at 2.82 Å)", "Y2": "1 Zn at 2.78 Å and 5 S (3 at 2.79 and 2 at 2.80 Å)", "Zn": "6 Y at 2.78 Å [octahedron]", "S1": "6 Y (4 at 2.80 and 2 at 2.81 Å)", "S2": "6 Y at 2.79 Å", "S3": "6 Y (2 at 2.79, 2 at 2.80 and 2 at 2.82 Å)"}, "shortest_distances_of_other_pairs_Å": {"Y–Y": 3.92}, "lowest_mixture_of_other_formulas": [{"formula": "Y5ZnS4", "space_group": "I4/m", "share_of_atoms": 0.833, "formation_energy_eV_per_atom": -1.904, "structure_is_from": "Alexandria"}, {"formula": "YS", "space_group": "Fm-3m", "share_of_atoms": 0.167, "formation_energy_eV_per_atom": -2.264, "structure_is_from": "the Materials Project"}], "energy_above_that_mixture_meV_per_atom": 0}, "notes_on_the_results": {"notes": ["Through its 5 S, each Y shares edges with 8 Y, and corners with 9 Y (Y–S–Y 89 to 180°). That count leaves out Zn.", "The relaxed crystal is itself among the listed phases, one from Alexandria.", "No lower state came from starting with parallel spins."]}, "run_times": {"relaxation_and_ground_state": ["The learned potential PET-MAD, first guess at the structure, which DFT may not use (12 atoms): 16 s on 4 vCPUs (AMD EPYC).", "r²SCAN single point, 2 runs (12 atoms): 11 s (5×5×5 k-mesh, light settings) and 13 s (36 k-points, spin-polarised) on 4 vCPUs (AMD EPYC).", "r²SCAN single point, 3 runs (12 atoms): from 9 s (5×5×5 k-mesh, spin-polarised, light settings) to 11 s (360 k-points) on 16 vCPUs (AMD EPYC), summing to 30 s.", "r²SCAN relaxation (12 atoms, 160 k-points, 5 steps): 14 s on 16 vCPUs (AMD EPYC).", "r²SCAN single point with band energies (12 atoms, 192 k-points, bands at 222 k-points): 19 s on 16 vCPUs (AMD EPYC).", "Together these used 19 vCPU-minutes."]}}